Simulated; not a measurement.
{"formula": "TlFeTiS3", "space_group": "P-1", "property": "effective masses", "method": {"name": "r²SCAN without spin–orbit coupling or phonons, as the bare bands' conductivity masses, averaged over each edge's carriers at 300 K", "program": "The DFT code and BoltzTraP2 26.3.1"}, "notes": ["A carrier's mass is the harmonic mean over directions.", "The distance to the next band is the least at one k-point, among the states within 0.1 eV of the edge.", "The moments are held in their order, which a real crystal may have lost at 300 K. Another order, even of nearly the same energy, can halve or double a heavy mass.", "The remaining notes are on the crystal's structure and ground state.", "r²SCAN's large moments can open a gap in a chalcogenide or pnictide of Fe, Co or Ni that is really a metal, as FeSe is, though a real gap may also be over twice as wide.", "r²SCAN can choose the wrong magnetic order, or give one to a crystal that really has none."], "caution": "Some of these results are doubtful; see the notes after them.", "structure": {"cell": {"a": 7.167, "b": 8.33, "c": 9.956, "alpha": 67.71, "beta": 69.29, "gamma": 89.83}, "sites": [["Tl", "2i", 0.0011, 0.2463, 0.2456], ["Tl", "2i", 0.4953, 0.2348, 0.2584], ["Fe", "2i", 0.1623, 0.0749, 0.8963], ["Fe", "2i", 0.3065, 0.9122, 0.1142], ["Ti", "2i", 0.043, 0.3058, 0.6634], ["Ti", "2i", 0.4345, 0.6763, 0.352], ["S", "2i", 0.0985, 0.7657, 0.0518], ["S", "2i", 0.1895, 0.8812, 0.3665], ["S", "2i", 0.1906, 0.4679, 0.3664], ["S", "2i", 0.3065, 0.5288, 0.6391], ["S", "2i", 0.3087, 0.1195, 0.6389], ["S", "2i", 0.4046, 0.2096, 0.9431]], "relaxed_in": "r²SCAN", "starting_structure": "a calculated one from the Open Quantum Materials Database"}, "values": {"electron_mass_mₑ": 3.1, "electron_masses_by_direction_mₑ": {"at 17° from a": 1.7, "at 20° from the normal to the ac plane": 4.2, "at 23° from [10−1]": 7.1}, "electron_density_of_states_mass_mₑ": 2.8, "effective_density_of_conduction_states_at_300_K_per_cm3": 1.2e+20, "distance_to_the_next_conduction_band_of_its_spin_eV": 0.07, "hole_mass_mₑ": 6.3, "hole_masses_by_direction_mₑ": {"at 9° from the normal to the ab plane": 3.2, "at 13° from [1−10]": 7.0, "along [110]": 46}, "hole_density_of_states_mass_mₑ": 5.6, "effective_density_of_valence_states_at_300_K_per_cm3": 3.3e+20, "distance_to_the_next_valence_band_of_its_spin_eV": 0.1}, "ground_state": {"method": "r²SCAN", "program": "dft", "energy_above_hull_meV_per_atom": 0, "magnetic_order": "antiferromagnetic"}, "notes_on_the_results": {"notes": ["The gap of these bands, 0.33 eV, is well under HSE06's, 1.12, but HSE06 can overstate the gaps of such compounds, so either may be the nearer.", "The real crystal may be a metal, without these band edges.", "The magnetic cell is twice as large as the crystal's primitive cell. That folds the bands, so the next band can be the same one, brought from another wavevector.", "The remaining notes are on the crystal's structure and ground state.", "The crystal's relaxation began in space group P2_1/m with 12 atoms in the primitive cell, and didn't keep that symmetry.", "The ground state's band edges weren't searched for again with spin–orbit coupling, so its gap with that may be too wide."], "on_the_method": {"known_error": "We have no test on magnets or on bands as narrow as its electrons' and holes', whose masses depend strongly on the functional, and whose real carriers often hop as small polarons."}}, "run_times": {"this_property": ["r²SCAN single point with band energies, 9 runs (48 atoms, 48 k-points, spin-polarised): from 50 s (bands at 1 k-point) to 11 min (bands at 160 k-points) on 16 vCPUs (Intel Xeon), summing to 56 min.", "BoltzTraP2, band interpolation and Boltzmann transport (48 atoms, 24 bands, 466 irreducible k-points): 4 s on 4 vCPUs (Intel Xeon).", "Together these used 15 vCPU-hours."]}}